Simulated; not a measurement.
{"formula": "CaAu2Si", "space_group": "Cmcm", "property": "band gap", "method": {"name": "HSE06, without phonons or spin–orbit coupling", "program": "dft", "known_error": "In our tests HSE06 closed several narrow gaps, of up to 0.3 eV, and an optical one of 0.75 eV. A zero can also be false where the real crystal has a lower symmetry."}, "structure": {"cell": {"a": 4.203, "b": 18.341, "c": 4.327}, "sites": [["Ca", "4c", 0, 0.1052, 0.25], ["Au", "4c", 0, 0.4546, 0.25], ["Au", "4c", 0, 0.7487, 0.25], ["Si", "4c", 0, 0.3246, 0.25]], "relaxed_in": "r²SCAN", "starting_structure": "a calculated one from the Alexandria database"}, "values": {"band_gap_eV": 0.0, "band_gap_with_spin_orbit_eV": null}, "ground_state": {"method": "r²SCAN", "program": "dft", "energy_above_hull_meV_per_atom": 38, "band_gap_eV": 0.0, "band_gap_with_spin_orbit_eV": 0.0, "magnetic_order": "none"}, "notes_on_the_results": {"notes": ["HSE06 with spin–orbit coupling wasn't run, since so plain a metal would have no gap with it either."]}, "run_times": {"this_property": ["HSE06 single point with band energies (8 atoms, 100 k-points, bands at 9 k-points): 23 s on 16 vCPUs (AMD EPYC)."]}}